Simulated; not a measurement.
{"formula": "Pt3As2", "space_group": "Ibam", "property": "electric field gradients and quadrupole couplings", "method": {"name": "r²SCAN", "program": "dft", "known_error": "In our tests on 74 crystals, 83 quadrupole couplings of various elements lay typically 10% from the measured ones, and within 25% four times in five, though small ones can be far off."}, "notes": ["The gradients are for atoms at rest. Vzz is the tensor's principal value of largest size. A coupling is the size of eQVzz/h, for the isotope's tabulated quadrupole moment Q (Stone, IAEA, INDC(NDS)-0833, 2021). A site's number counts its element's sites in the structure's order.", "Spin–orbit coupling is left out, which can move the gradients at and beside Pt. In our tests it moved some heavy elements' by next to nothing, and Bi's in Bi₂Se₃ by over half."], "caution": "Some of these results are doubtful; see the notes after them.", "values": {"sites": {"Pt1": {"Vzz_1e21_V_per_m2": null}, "Pt2": {"Vzz_1e21_V_per_m2": null}, "As": {"Vzz_1e21_V_per_m2": 9.71, "asymmetry": 0.45, "Vzz_axis": "along c", "isotope": "75As", "quadrupole_coupling_size_MHz": 73.0, "highest_NQR_line_MHz": 37.7}}}, "structure": {"cell": {"a": 6.147, "b": 10.527, "c": 5.219}, "sites": [["Pt", "4a", 0, 0, 0.25], ["Pt", "8j", 0.1128, 0.3838, 0], ["As", "8j", 0.2292, 0.1559, 0]], "relaxed_in": "r²SCAN", "starting_structure": "a guess, made by putting other elements into another crystal's structure, and relaxing or resizing it with learned potentials"}, "ground_state": {"method": "r²SCAN", "program": "dft", "energy_above_hull_meV_per_atom": 59, "magnetic_order": "none"}, "notes_on_the_results": {"notes": ["In 10²¹ V/m², Vzz comes out as −18.6 (asymmetry 0.34) at Pt1 and −12.5 (asymmetry 0.95) at Pt2. That isn't given as a value, since it's what is left of large parts that cancel, on which our codes have disagreed.", "By Löwdin's projections, As's p orbital along the axis of Vzz holds 1.07 electrons, and the two across it 1.16 each on average. These counts move charge from anions to cations, so they compare only between sites with like neighbours, and to about 0.03 electron. In our tests an imbalance of under 0.2 electron followed the gradient poorly.", "Where the asymmetry is near 1, Vzz's sign and axis say little."]}, "run_times": {"this_property": ["r²SCAN single point with electric field gradients, 2 runs (10 atoms): 12 s (1,152 k-points) and 22 s (2,400 k-points) on 16 vCPUs (AMD EPYC).", "r²SCAN single point (10 atoms, 576 k-points): 37 s on 4 vCPUs (AMD EPYC).", "Together these used 12 vCPU-minutes."]}}